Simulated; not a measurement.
{"formula": "PbO", "space_group": "Pbcm", "property": "dielectric response", "method": {"name": "r²SCAN perturbation theory for the field, and r²SCAN+rVV10 finite displacements for the vibrations, at 0 K", "program": "dft", "known_error": "In our tests of r²SCAN on salts of Pb or Bi, without spin–orbit coupling, the static permittivity was typically 17% from the measured one and up to 68% (12 crystals), and no electronic permittivity under 10 was compared with a measurement."}, "notes": ["The indices and the reflectance, at normal incidence, hold well below the gap and above the vibrations, and the polarisability is by Clausius and Mossotti's relation. A single permittivity is a mean over directions, and the single index and the reflectance follow from the mean electronic permittivity. The principal indices are listed lowest first, and the birefringence is their spread.", "Tensors have x along a and y in the plane of a and b, and a Born tensor is that of the atom at its site's listed position, with a row for each direction of the field.", "The listed frequencies are harmonic, at Γ and transverse, with each degenerate set given once. Stability away from Γ wasn't calculated.", "The remaining notes are on the crystal's structure and ground state.", "The crystal's relaxation began in space group Pca2_1 with 8 atoms in the primitive cell, and ended within 0.03 Å of the higher symmetry of space group Pbcm.", "The gap in r²SCAN+rVV10 is typically 20 to 30% too narrow, by our tests.", "With spin–orbit coupling a gap in r²SCAN+rVV10 is usually too narrow, so it needn't be nearer the real one than the gap without."], "values": {"static_permittivity": 75.2, "electronic_permittivity": 6.21, "ionic_permittivity": 69.0, "refractive_index": 2.49, "principal_refractive_indices": [2.414, 2.474, 2.588], "birefringence": 0.173, "reflectance_below_the_gap": 0.183, "electronic_polarisability_Å3_per_formula_unit": 5.82, "static_permittivity_tensor": [[8.7, 0, 0], [0, 15.0, 0], [0, 0, 202]], "electronic_permittivity_tensor": [[5.83, 0, 0], [0, 6.12, 0], [0, 0, 6.7]], "born_charges_e": [{"site": "Pb", "mean": 2.92, "tensor": [[2.45, -0.23, 0], [0.15, 2.82, 0], [0, 0, 3.5]]}, {"site": "O", "mean": -2.92, "tensor": [[-2.45, 0.52, 0], [1.01, -2.82, 0], [0, 0, -3.5]]}], "infrared_active_frequencies_cm-1": [60, 74, 129, 292, 359, 363, 443], "permittivity_that_each_adds": [0.41, 65.1, 0.0, 1.7, 0.85, 0.12, 0.84], "other_optical_frequencies_cm-1": [57, 67, 72, 89, 90, 104, 147, 233, 296, 300, 329, 363, 401, 431], "highest_polar_longitudinal_frequency_cm-1": 534}, "measured": ["The measured refractive index is 2.61, the mean of three principal indices, in visible light (quoted on the web site webmineral.com).", "An index that is measured with visible or near-infrared light lies above its long-wavelength limit, and the more so the nearer the light is to the gap.", "Measured: refractive index 2.51 (massicot, at 589 nm).", "Measured: refractive index 2.61 (massicot, at 589 nm).", "Measured: size of the birefringence 0.2 (massicot, at 671 nm, greatest minus least index, Li light).", "Measured: size of the birefringence 0.2 (massicot).", "Measured: static permittivity 25.9 (β-PbO massicot, orthorhombic)."], "structure": {"cell": {"a": 5.93, "b": 5.508, "c": 4.707}, "sites": [["Pb", "4d", 0.2298, 0.0109, 0.25], ["O", "4d", 0.133, 0.407, 0.25]], "relaxed_in": "r²SCAN+rVV10", "starting_structure": "a calculated one from the Materials Project"}, "ground_state": {"method": "r²SCAN+rVV10", "program": "dft", "energy_above_hull_meV_per_atom": 0, "magnetic_order": "none"}, "notes_on_the_results": {"notes": ["Light that passes straight through the layers has indices of 2.474 and 2.588, which differ by 0.114.", "Of the 69.0 that the ions add to the mean permittivity, 65.1 comes from the vibration at 74 cm⁻¹ (kinetic energy 93% O). The lowest vibration that adds 0.1 or more is at 60 cm⁻¹ (91% Pb), and adds 0.41. The polar vibrations' mean frequency, weighted by what each adds and taken over inverse squares, is 75 cm⁻¹.", "The lowest optical vibration's kinetic energy is 100% Pb, and the highest one's 94% O.", "The structure's symmetry forbids piezoelectricity."]}, "run_times": {"this_property": ["r²SCAN+rVV10 finite-difference Γ-point phonons with their ground state (8 atoms, 96 k-points): 62 s on 16 vCPUs (AMD EPYC).", "r²SCAN DFPT permittivity and Born charges with their ground state (8 atoms, 96 k-points, 8×8×8 k-mesh for the field's response in a reduced basis): 79 s on 16 vCPUs (Intel Xeon).", "Together these used 38 vCPU-minutes."]}}